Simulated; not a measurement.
{"formula": "TiPd5Cu2", "space_group": "Pbam", "property": "Bader charges", "method": {"name": "r²SCAN, with Bader's analysis of the density", "program": "our DFT code", "known_error": "In our tests on over 100 crystals, our DFT code's and VASP's mean charges of an element differed by 0.01 e in the median, and by about 0.3 e at most, in perchlorates, where our DFT code's match a calculation with all the electrons."}, "notes": ["Sites are numbered by element in the order of the structure's list, and are given only where an element's atoms differ by 0.05 e or more.", "A Bader charge is not an oxidation state: in a salt it's usually smaller, and in an alloy it also counts how the atoms share the space.", "Our own script averages the atoms' charges, and gives any maximum of the density on a bond between two like atoms of a non-metal or metalloid to those atoms.", "Electrons between the atoms, as in an electride, count as an atom's unless the density has a maximum there."], "structure": {"cell": {"a": 5.395, "b": 10.651, "c": 3.932}, "sites": [["Ti", "2a", 0, 0, 0], ["Pd", "2c", 0, 0.5, 0], ["Pd", "4g", 0.0419, 0.2385, 0], ["Pd", "4h", 0.2208, 0.8846, 0.5], ["Cu", "4h", 0.2153, 0.6308, 0.5]], "relaxed_in": "r²SCAN", "starting_structure": "a calculated one from the Alexandria database"}, "values": {"mean_charges_e": {"Ti": 1.58, "Pd": -0.38, "Cu": 0.15}, "charges_of_unlike_sites_e": {"Pd1": -0.39, "Pd2": -0.32, "Pd3": -0.43}, "mean_basin_volumes_Å3": {"Ti": 9.2, "Pd": 16.1, "Cu": 11.6}}, "ground_state": {"method": "r²SCAN", "program": "our DFT code", "energy_above_hull_meV_per_atom": 39, "magnetic_order": "none"}, "run_times": {"this_property": ["Our DFT code, r²SCAN single point with Bader charges (16 atoms, 420 k-points): 48 s on 16 vCPUs (Intel Xeon)."]}}